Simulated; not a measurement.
{"formula": "Ba11In6O3", "space_group": "I4/mcm", "property": "surface energy and work function", "of": {"face": "(1 0 1)", "terminations": ["half a plane of Ba, with Ba at 0.43 Å and Ba at 0.97 Å beneath it as cut", "half a plane of Ba, with Ba at 0.42 Å and In at 0.53 Å beneath it as cut"]}, "method": {"name": "r²SCAN on a slab", "program": "dft", "known_error": "In our r²SCAN tests, work functions were 0.2 eV too low on average and up to 0.7 (37 faces of 16 crystals), and five elements' mean surface energies within 21% of measurement; compounds' are untested."}, "notes": ["The surface stress is rough: in our test on one face of a metal, it went from 0.8 to 1.9 N/m with the mesh and the thickness.", "The cut leaves half of one plane on each side, and a face that ends in a whole plane can have very different values.", "The cut breaks 10.8 Ba–In (3.58 to 3.87 Å), 4.1 Ba–O (2.71 to 2.83 Å) and 0.7 In–In (3.13 Å) bonds per nm², for the two new faces together.", "The slab's two sides differ, so its energy and stress are their means, and any pair of numbers is in the order of the terminations.", "The slab is bare and stoichiometric. A learned potential (PET-OMat) chose its cut and starting positions, from which r²SCAN relaxed it, with its middle held. A reconstruction may have been missed, and no other thickness was tried."], "caution": "Some of these results are doubtful; see the notes after them.", "structure": {"cell": {"a": 15.485, "c": 11.207}, "sites": [["Ba", "4c", 0, 0, 0], ["Ba", "8h", 0.2305, 0.7305, 0], ["Ba", "16i", 0.1261, 0.1261, 0.25], ["Ba", "16l", 0.1257, 0.6257, 0.2967], ["In", "8h", 0.0655, 0.5655, 0], ["In", "16k", 0.0007, 0.7571, 0], ["O", "4a", 0, 0, 0.25], ["O", "8e", 0.25, 0.25, 0.25]], "relaxed_in": "r²SCAN", "starting_structure": "a calculated one from the Materials Project", "slab": {"atoms": 80, "thickness_A": 18.2, "surface_cell": {"a": 12.3, "b": 12.3, "gamma": 78.0}}}, "values": {"mean_surface_energy_J_per_m2": 0.54, "work_function_eV": [2.29, 2.2], "mean_tensile_surface_stress_averaged_over_directions_N_per_m": 0.3, "outer_atoms_move_out_from_slab_middle_A": [{"Ba": 0.24}, {"Ba": 0.34}]}, "ground_state": {"method": "r²SCAN", "program": "dft", "energy_above_hull_meV_per_atom": 0, "magnetic_order": "none"}, "notes_on_the_results": {"notes": ["Relaxing moves Ba atoms by up to 2.4 Å, so the values are of a face that has rearranged, and may no longer end as it was cut.", "Another cut of this face gives 0.58 J/m², as the mean of its two sides."]}, "run_times": {"this_property": ["The learned potential PET-OMat, first guess at the structure, which DFT may not use (40 atoms): 9 s on 4 vCPUs (AMD EPYC).", "The learned potential PET-OMat, screening and relaxations of candidate slabs, 4 runs: from 1.7 min (at most 112 atoms, 1 face) to 4.5 min (at most 194 atoms, 8 faces) on 16 vCPUs, summing to 12 min.", "r²SCAN relaxation in a fixed cell, 6 runs (cell with vacuum): from 5.9 min (40 atoms, 16 k-points, 4 steps) to 2.1 h (80 atoms, 9 k-points, 15 steps) on 16 vCPUs (AMD EPYC), summing to 6.3 h.", "r²SCAN single point, 5 runs: from 69 s (40 atoms, 192 k-points) to 35 min (80 atoms, 16 k-points, cell with vacuum) on 16 vCPUs (AMD EPYC), summing to 45 min.", "r²SCAN single point, 5 runs (80 atoms): from 8.8 min (16 k-points, cell with vacuum) to 14 min (25 k-points, cell with vacuum) on 32 vCPUs (AMD EPYC), summing to 58 min.", "Together these used 146 vCPU-hours.", "These runs were for 6 cuts of its faces together."]}}